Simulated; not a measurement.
{"formula": "NbRhZn", "space_group": "P-62m", "property": "relaxed structure and formation energy", "method": {"name": "r²SCAN", "program": "dft", "known_error": "On alloys and other crystals with few anions or none in our tests, it missed measured formation enthalpies by 0.05 eV per atom and volumes by 1.5% on average. Its competing phases and elements may have used any of our builds. Put on one zero, their energies agreed within 0.13 meV per atom in nine of ten, but about one magnetic run in fifty ended in another state."}, "notes": ["A learned potential took the relaxation's first steps, and DFT finished it. No distortion of lower symmetry was looked for, except any that an order of spins or orbitals brings, so the crystal may be unstable against one.", "The hull is built from a list of measured and predicted phases of these elements, in the same method. Most of those were relaxed by a learned potential and then loosely by DFT, which in a few left the potential's cell as it was.", "In our tests the cohesive energies of 22 transition metals missed by 0.4 eV per atom on average, and a compound carries its elements' errors in proportion.", "The states at the Fermi level are averaged over about 0.1 eV.", "A label such as Rh1 counts that element's sites, in the structure's order.", "The formation energy is relative to bcc Nb, fcc Rh and hcp Zn.", "Our list of phases has no other structure of this formula, so none was compared."], "values": {"formation_energy_eV_per_atom": -0.417, "energy_above_hull_meV_per_atom": 45, "cohesive_energy_eV_per_atom": 4.87, "band_gap_eV": 0.0, "states_at_fermi_level_per_eV_per_atom": 0.82, "unenhanced_sommerfeld_coefficient_mJ_per_K2_per_mol_of_atoms": 1.94, "density_g_per_cm3": 9.63, "volume_Å3_per_atom": 15.01, "magnetic_order": "none", "dimensions_of_bonding": 3, "is_polar": false, "nearest_neighbours_Å": {"Rh–Zn": 2.61, "Nb–Rh": 2.71}, "neighbours": {"Nb": "5 Rh (1 at 2.71 and 4 at 2.75 Å), 2 Nb at 2.85 Å and 6 Zn at 2.87 Å", "Rh1": "6 Zn at 2.62 Å, 3 Nb at 2.71 Å and 2 Rh at 2.85 Å", "Rh2": "3 Zn at 2.61 Å, 6 Nb at 2.75 Å and 2 Rh at 2.85 Å", "Zn": "4 Rh (2 at 2.61 and 2 at 2.62 Å), 2 Zn at 2.85 Å and 6 Nb at 2.87 Å [anticuboctahedron]"}, "lowest_mixture_of_other_formulas": [{"formula": "NbRh2Zn", "space_group": "I4/mmm", "share_of_atoms": 0.606, "formation_energy_eV_per_atom": -0.595, "structure_is_from": "OQMD"}, {"formula": "NbZn2", "space_group": "P6_3/mmc", "share_of_atoms": 0.273, "formation_energy_eV_per_atom": -0.232, "structure_is_from": "the Materials Project"}, {"formula": "Nb3Rh", "space_group": "Pm-3n", "share_of_atoms": 0.121, "formation_energy_eV_per_atom": -0.315, "structure_is_from": "the Materials Project"}], "energy_above_that_mixture_meV_per_atom": 45}, "structure": {"cell": {"a": 7.403, "c": 2.846}, "sites": [["Nb", "3f", 0.3659, 0, 0], ["Rh", "1a", 0, 0, 0], ["Rh", "2d", "1/3", "2/3", 0.5], ["Zn", "3g", 0.7033, 0, 0.5]], "relaxed_in": "r²SCAN", "before_relaxation": {"source": "a calculated one from the Alexandria database", "space_group": "P-62m", "cell": {"a": 7.49, "c": 2.857}, "sites": [["Nb", "3f", 0.365, 0, 0], ["Rh", "1a", 0, 0, 0], ["Rh", "2d", "1/3", "2/3", 0.5], ["Zn", "3g", 0.7023, 0, 0.5]]}}, "notes_on_the_results": {"notes": ["No lower state came from starting with parallel or opposed spins."]}, "run_times": {"relaxation_and_ground_state": ["The learned potential PET-MAD, first guess at the structure, which DFT may not use (9 atoms): 13 s on 4 vCPUs (AMD EPYC).", "r²SCAN single point, 12 runs: from 9 s (9 atoms, 432 k-points, light settings) to 32 s (18 atoms, 150 k-points, spin-polarised, light settings) on 4 vCPUs (AMD EPYC), summing to 3.5 min.", "r²SCAN single point, 5 runs (18 atoms, spin-polarised, light settings): from 9 s (150 k-points) to 29 s (216 k-points) on 16 vCPUs (AMD EPYC), summing to 1.7 min.", "r²SCAN relaxation (9 atoms, 325 k-points, 4 steps): 18 s on 4 vCPUs (AMD EPYC).", "r²SCAN relaxation (9 atoms, 833 k-points, 5 steps): 13 s on 16 vCPUs (AMD EPYC).", "r²SCAN single point with band energies (9 atoms, 378 k-points, bands at 164 k-points): 13 s on 16 vCPUs (AMD EPYC).", "Together these used 50 vCPU-minutes."]}}